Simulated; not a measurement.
{"formula": "YRhZn", "space_group": "Cmcm", "property": "relaxed structure and formation energy", "method": {"name": "r²SCAN", "program": "dft", "known_error": "On alloys and other crystals with few anions or none in our tests, it missed measured formation enthalpies by 0.05 eV per atom and volumes by 1.5% on average."}, "notes": ["A learned potential took the relaxation's first steps, and DFT finished it. No distortion of lower symmetry was looked for, except any that an order of spins or orbitals brings, so the crystal may be unstable against one.", "The hull is built from a list of measured and predicted phases of these elements, in the same method. Most of those were relaxed by a learned potential and then loosely by DFT, which in a few left the potential's cell as it was.", "In our tests the cohesive energies of 22 transition metals missed by 0.4 eV per atom on average, and a compound carries its elements' errors in proportion.", "The states at the Fermi level are averaged over about 0.1 eV."], "values": {"formation_energy_eV_per_atom": -0.737, "energy_above_hull_meV_per_atom": 16, "cohesive_energy_eV_per_atom": 4.41, "band_gap_eV": 0.0, "states_at_fermi_level_per_eV_per_atom": 0.51, "unenhanced_sommerfeld_coefficient_mJ_per_K2_per_mol_of_atoms": 1.2, "density_g_per_cm3": 7.59, "volume_Å3_per_atom": 18.75, "magnetic_order": "none", "dimensions_of_bonding": 3, "is_polar": false, "nearest_neighbours_Å": {"Rh–Zn": 2.62, "Y–Rh": 2.88}, "neighbours": {"Y": "5 Rh (1 at 2.88, 2 at 2.89 and 2 at 3.04 Å), 6 Zn (2 at 3.18 and 4 at 3.22 Å) and 4 Y at 3.56 Å", "Rh": "4 Zn at 2.62 Å and 5 Y (1 at 2.88, 2 at 2.89 and 2 at 3.04 Å)", "Zn": "4 Rh at 2.62 Å, 2 Zn at 2.78 Å and 6 Y (2 at 3.18 and 4 at 3.22 Å)"}, "shortest_distances_of_other_pairs_Å": {"Rh–Rh": 3.24}, "lowest_mixture_of_other_formulas": [{"formula": "Y2Rh2Zn", "space_group": "Immm", "share_of_atoms": 0.714, "formation_energy_eV_per_atom": -0.816, "structure_is_from": "OQMD"}, {"formula": "YRhZn4", "space_group": "F-43m", "share_of_atoms": 0.286, "formation_energy_eV_per_atom": -0.519, "structure_is_from": "Alexandria"}], "energy_above_that_mixture_meV_per_atom": -6}, "structure": {"cell": {"a": 4.118, "b": 9.812, "c": 5.568}, "sites": [["Y", "4c", 0, 0.2912, 0.25], ["Rh", "4c", 0, 0.5848, 0.25], ["Zn", "4a", 0, 0, 0]], "relaxed_in": "r²SCAN", "before_relaxation": {"source": "a calculated one from the Alexandria database", "space_group": "Cmcm", "cell": {"a": 4.191, "b": 9.851, "c": 5.567}, "sites": [["Y", "4c", 0, 0.2916, 0.25], ["Rh", "4c", 0, 0.5869, 0.25], ["Zn", "4a", 0, 0, 0]]}}, "notes_on_the_results": {"notes": ["The formation energy is relative to hcp Y (ferromagnetic in r²SCAN, unlike the real metal; the moments lower it by about 40 meV per atom), fcc Rh and hcp Zn.", "The crystal lies 16 meV per atom above another structure of this formula, one from the Materials Project in space group Pnma. That structure has a formation energy of −0.753 eV per atom and 18.7 Å³ per atom, and is listed with 12 atoms in its primitive cell. On its own mesh of k-points, that structure's gap is zero in r²SCAN.", "No lower state came from starting with parallel or opposed spins."]}, "run_times": {"relaxation_and_ground_state": ["The learned potential PET-MAD, first guess at the structure, which DFT may not use (6 atoms): 12 s on 4 vCPUs (AMD EPYC).", "r²SCAN single point, 10 runs: from 6 s (6 atoms, 420 k-points, light settings) to 37 s (6 atoms, 300 k-points, spin-polarised, light settings) on 4 vCPUs (Intel Xeon), summing to 3.9 min.", "r²SCAN single point, 2 runs (12 atoms, 210 k-points, spin-polarised, light settings): 26 s each on 16 vCPUs (Intel Xeon).", "r²SCAN relaxation (6 atoms, 320 k-points, 7 steps): 65 s on 4 vCPUs (Intel Xeon).", "r²SCAN single point with band energies (6 atoms, 384 k-points, bands at 330 k-points): 9 s on 16 vCPUs (Intel Xeon).", "Together these used 37 vCPU-minutes."]}}